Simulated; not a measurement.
{"formula": "Zr4RhAl", "space_group": "I422", "property": "Bader charges", "method": {"name": "r²SCAN, with Bader's analysis of the density", "program": "our DFT code", "known_error": "In our tests on over 100 crystals, our DFT code's and VASP's mean charges of an element differed by 0.01 e in the median, and by about 0.3 e at most, in perchlorates, where our DFT code's match a calculation with all the electrons."}, "notes": ["A Bader charge is not an oxidation state: in a salt it's usually smaller, and in an alloy it also counts how the atoms share the space.", "Our own script averages the atoms' charges, and gives any maximum of the density on a bond between two like atoms of a non-metal or metalloid to those atoms.", "Electrons between the atoms, as in an electride, count as an atom's unless the density has a maximum there."], "structure": {"cell": {"a": 6.747, "c": 5.325}, "sites": [["Zr", "8j", 0.3417, 0.8417, 0.25], ["Rh", "2a", 0, 0, 0], ["Al", "2b", 0, 0, 0.5]], "relaxed_in": "r²SCAN", "starting_structure": "a calculated one from the Alexandria database"}, "values": {"mean_charges_e": {"Zr": 0.76, "Rh": -2.32, "Al": -0.71}, "mean_basin_volumes_Å3": {"Zr": 19.2, "Rh": 25.7, "Al": 18.6}}, "ground_state": {"method": "r²SCAN", "program": "our DFT code", "energy_above_hull_meV_per_atom": 36, "magnetic_order": "none"}, "run_times": {"this_property": ["Our DFT code, r²SCAN single point with Bader charges (6 atoms, 720 k-points): 22 s on 4 vCPUs (AMD EPYC)."]}}